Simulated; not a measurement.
{"material": "amorphous Sn₄₄Al₃₅In₂₁ oxide", "nominal_atomic_percent": {"Al": 12.87, "In": 7.72, "O": 63.24, "Sn": 16.18}, "how_its_cells_were_made": "The learned potential PET-MAD-S 1.6 cooled 6 melts of about 99 atoms (starting temperature 3500 to 4100 K) at 76 to 91 K/ps, with its pressure corrected to DFT's, to 45% of their starting temperature, and then to 300 K in a few ps. VASP, in r²SCAN+rVV10 without spin, then relaxed each glass's atoms and volume at 0 K. Springs kept the hot anions from pairing. So fast a quench leaves more disorder than a real glass has, and the composition may really crystallise or unmix.", "cell": "Number 1 of 6. One cell's values scatter about the glass's.", "atoms_in_the_cell": {"Al": 13, "In": 7, "O": 62, "Sn": 16}, "structure": {"method": "A learned potential's quench, last relaxed in r²SCAN+rVV10 by our DFT code.", "cubic_cell_side_angstrom": 10.528, "positions_angstrom": {"Al": [[6.17, 6.77, 8.15], [3.21, 0.72, 8.42], [9.08, 0.54, 6.27], [7.35, 4.51, 9.76], [6.96, 6.77, 5.09], [1.65, 10.35, 2.61], [4.49, 3.65, 8.58], [2.33, 8.07, 1.3], [0.21, 8.1, 7.18], [1.0, 10.02, 9.66], [6.36, 1.16, 4.87], [1.69, 2.81, 3.14], [3.31, 7.95, 8.48]], "In": [[9.81, 2.32, 9.11], [8.46, 9.55, 8.78], [4.11, 3.31, 5.79], [1.63, 4.97, 8.52], [1.8, 0.82, 5.99], [9.61, 6.74, 9.71], [9.01, 1.66, 3.15]], "O": [[10.07, 2.71, 0.61], [10.34, 6.29, 7.62], [1.05, 5.37, 4.73], [10.43, 1.54, 5.83], [2.95, 6.37, 9.22], [8.82, 8.04, 2.71], [9.87, 0.21, 9.98], [2.06, 8.04, 7.2], [4.88, 2.8, 1.75], [2.3, 1.47, 2.23], [0.63, 3.36, 7.66], [6.14, 0.51, 6.54], [10.4, 0.14, 2.71], [6.74, 5.91, 3.58], [0.17, 8.45, 9.01], [10.49, 3.02, 3.44], [5.77, 3.14, 7.4], [4.04, 4.54, 3.91], [4.26, 9.73, 8.39], [3.47, 1.52, 6.85], [3.31, 6.58, 1.53], [8.09, 0.89, 4.85], [1.71, 10.1, 4.39], [5.68, 0.36, 3.48], [0.54, 5.46, 10.38], [6.69, 10.47, 9.63], [6.97, 8.43, 7.75], [3.35, 4.33, 7.41], [9.53, 9.48, 6.9], [6.23, 8.35, 4.89], [3.63, 7.26, 4.21], [4.81, 0.41, 0.89], [7.41, 2.92, 2.47], [8.32, 5.39, 0.52], [3.14, 9.28, 2.39], [8.56, 3.92, 8.57], [4.0, 9.61, 5.36], [9.36, 5.47, 2.78], [8.43, 8.27, 0.14], [1.81, 4.24, 2.13], [5.53, 7.37, 9.86], [5.9, 8.34, 1.78], [7.8, 6.22, 8.75], [0.99, 9.29, 0.95], [5.8, 2.82, 4.67], [8.69, 6.76, 5.4], [5.86, 5.33, 1.33], [8.94, 3.98, 5.66], [2.24, 0.91, 10.01], [1.58, 10.51, 7.96], [7.97, 0.38, 1.73], [6.6, 5.86, 6.56], [6.96, 2.67, 10.12], [0.46, 7.98, 5.35], [3.12, 8.64, 10.25], [4.63, 7.41, 7.37], [8.42, 1.18, 7.84], [2.14, 2.78, 4.86], [4.48, 1.87, 9.2], [1.21, 7.24, 2.7], [5.64, 4.97, 9.17], [3.38, 3.9, 10.15]], "Sn": [[7.39, 6.78, 1.79], [2.4, 8.38, 5.24], [5.45, 9.15, 6.69], [6.47, 1.58, 8.35], [4.91, 9.06, 3.45], [2.58, 5.77, 3.29], [8.55, 5.32, 7.03], [5.16, 9.26, 10.39], [4.33, 5.76, 0.06], [9.42, 9.57, 1.36], [10.11, 6.85, 3.96], [10.31, 4.45, 1.42], [0.31, 3.56, 5.56], [6.47, 1.55, 1.26], [3.45, 2.03, 0.59], [5.84, 4.11, 3.06]]}}, "density": {"method": "The volume that VASP's r²SCAN+rVV10 gave after the learned potential's quench.", "known_error": "It was 4% from the measured density (root mean square) in 45 oxide glasses and dense films.", "g_per_cm3": 5.76}, "thermal_conductivity": {"method": "Calculated by the harmonic theory of Allen and Feldman, in r²SCAN+rVV10 without spin, by our plane-wave PAW DFT code. That relaxed the cell's atoms again at its volume, to 0.003 eV/Å, and found its force constants by perturbation theory, at 500 eV and Γ. They were interpolated to 4×4×4 wavevectors, with the long-ranged forces of the Born charges. A mode's diffusivity sums its couplings to the others by the heat flux, and we gave that sum's delta function a Gaussian's standard deviation of 1.3 meV, which is four spacings of the lower half of the modes. The modes have Bose–Einstein statistics, and the structure is frozen at every temperature. Anharmonicity, the long free paths of sound waves, any electrons' heat and a film's interfaces are left out.", "known_error": "It usually reads low, and it failed its check on films. For about 55 bulk oxide glasses at room temperature, it gave a median 0.8 of the measured value, and 0.65 to 1.1 for eight in ten. About a quarter of those were measured as diffusivities, which we multiplied by our own heat capacities. For 19 oxide and nitride films the median was 0.8 too, but that range was 0.5 to 1.6, and it predicted the changes between one laboratory's films no better than assuming none. In–Zn and In–Ga–Zn oxides read 0.45 to 0.75, and no oxide of Hf or Zr could be checked. Other temperatures are nearly unchecked, and the cold values can be much lower still, as Si₃N₄'s was at 100 K.", "at_300_k_w_per_m_k": 0.831, "along_x_y_and_z_at_300_k_w_per_m_k": [0.849, 0.831, 0.813], "by_temperature_w_per_m_k": {"100 K": 0.397, "150 K": 0.557, "200 K": 0.677, "250 K": 0.766, "300 K": 0.831, "400 K": 0.913, "500 K": 0.959, "600 K": 0.987}}, "dielectric_response": {"method": "Perturbation theory in r²SCAN+rVV10 by our DFT code, on a shifted 2×2×2 mesh, with the ions' part from the harmonic modes at Γ. One soft mode can dominate that part in a cell.", "known_error": "These weren't themselves checked against measurements. In 356 oxide cells both constants were a median 2% above those of a method in VASP, whose static constant erred by about 25% against measured oxides. That one was 1.6 to 1.8 times too high for five of nine films with much La or Zr, and only 0.4 to 0.6 of the four highest measured constants, those of Nb₂O₅, SrTa₂O₆, LaLuO₃ and a bismuth borate.", "electronic_dielectric_constant": 3.85, "static_dielectric_constant": 14.3, "mean_born_charges_e": {"Al": 2.92, "In": 3.28, "O": -2.02, "Sn": 4.04}}, "run_times": ["r²SCAN+rVV10 relaxation, perturbation theory with a field and Allen–Feldman sums in our DFT code (98 atoms): 562 s on 16 vCPUs (AMD EPYC)."]}